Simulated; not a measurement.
{"formula": "C14H8AuFeN7", "space_group": "C2/m", "property": "Mössbauer parameters", "of": {"nucleus": "197Au"}, "method": {"name": "r²SCAN+rVV10", "program": "dft", "known_error": "Those of linear gold(I) were 11 to 38% too small, and those of square-planar gold(III) up to 1.9 mm/s off, most of all where the measured one is near zero."}, "notes": ["Spin–orbit coupling is left out, which can move the gradients at and beside Au. In our tests it moved some heavy elements' by next to nothing, and Bi's in Bi₂Se₃ by over half.", "The line was fitted to shifts from −1.47 to +2.45 mm/s, so one outside that range may be further off.", "The remaining notes are on the crystal's structure and ground state.", "The gap in r²SCAN+rVV10 is typically 20 to 30% too narrow, by our tests."], "structure": {"cell": {"a": 11.238, "b": 15.065, "c": 9.977, "beta": 124.3}, "sites": [["Fe", "4i", 0.2115, 0, 0.141], ["Au", "4i", 0.1813, 0, 0.6216], ["C", "4i", 0.188, 0, 0.4293], ["C", "4i", 0.1972, 0, 0.828], ["C", "8j", 0.0158, 0.3818, 0.6832], ["C", "8j", 0.0203, 0.223, 0.6859], ["C", "8j", 0.0576, 0.3017, 0.3631], ["C", "8j", 0.1116, 0.1762, 0.0759], ["C", "8j", 0.1692, 0.228, 0.7801], ["C", "8j", 0.235, 0.3108, 0.8228], ["N", "4g", 0, 0.2327, 0], ["N", "4i", 0.2046, 0, 0.3244], ["N", "4i", 0.2127, 0, 0.9533], ["N", "8j", 0.0711, 0.0905, 0.0484], ["N", "8j", 0.1592, 0.3885, 0.7745], ["H", "8j", 0.0331, 0.1589, 0.3471], ["H", "8j", 0.0445, 0.4429, 0.3551], ["H", "8j", 0.1742, 0.303, 0.4356], ["H", "8j", 0.2368, 0.1694, 0.8244]], "relaxed_in": "r²SCAN+rVV10", "starting_structure": "a measured one from the Crystallography Open Database"}, "values": {"sites": {"Au": {"isomer_shift_mm_per_s": null, "quadrupole_splitting_mm_per_s": -9.88, "Vzz_1e21_V_per_m2": -93.1, "asymmetry": 0.06, "Vzz_axis": "along c (towards a neighbouring C)"}}}, "ground_state": {"method": "r²SCAN+rVV10", "program": "dft", "energy_above_hull_meV_per_atom": 211, "magnetic_order": "none"}, "notes_on_the_results": {"notes": ["The parameters are for atoms at rest. Velocities are for the γ ray of 77.3 keV. The splitting has the sign of eQVzz, for the ground level's tabulated quadrupole moment Q of +547 mb (Stone, IAEA, INDC(NDS)-0833, 2021).", "At Au the isomer shift comes out as +4.50 mm/s.", "By Löwdin's projections in the DFT code, Au's d orbitals hold 9.50 electrons, and dxy + dx²−y² − (dxz + dyz)/2 − dz² is +0.38, with z along the axis of Vzz. These counts move charge from anions to cations, so they compare only between sites with like neighbours, and to about 0.03 electron. A positive imbalance makes Vzz more positive, but uneven p orbitals, which aren't counted, often outweigh it.", "The isomer shift is against a source in Pt, from the density at the nucleus by a straight line that is fitted to the measured shifts of 12 sites. It misses those by nearly a fifth of their range, so the shift isn't given as a value.", "The remaining notes are on the crystal's structure and ground state.", "Its volume ends 6% smaller than in the measured structure from which it began. The calculation leaves out thermal and zero-point expansion."]}, "run_times": {"this_property": ["r²SCAN+rVV10 single point with electric field gradients (62 atoms, 60 k-points): 46 s on 4 vCPUs (Intel Xeon).", "r²SCAN+rVV10 single point (62 atoms, 60 k-points): 49 s on 16 vCPUs (AMD EPYC).", "Together these used 16 vCPU-minutes."]}}